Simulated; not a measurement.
{"material": "amorphous SiO₂/largely crystalline HfO₂ with an oxide layer of 75% Y and 25% Eu", "family": "dipole layers between amorphous silica and largely crystalline hafnia", "design": {"dopant": "Y", "codopant": "Eu", "share": 25}, "added_cations_1e14_per_cm2": {"Eu": 1.81, "Y": 5.44}, "method": "Learned potentials made this structure. NEP89 quenched the two films, and PET-MAD relaxed them, and then, with every mass set to 25 u, melted the middle of the stack at 5000 K, held it at 3200 K for 4.5 ps, cooled it to 1400 K in 9 ps and then to 100 K, and relaxed it. r²SCAN in VASP at 420 eV (PAW, Γ point, dipole correction) then relaxed it for up to 12 steps, towards 0.12 eV/Å. Atoms tagged 0 stayed where the potentials put them, and those tagged 2 moved as one body. A threshold shift is the vacuum step of a blank, which is the same stack with a layer of HfO₂, less this stack's. The learned potential is poor for open 4f shells, so it melted Y in place of Eu, and only the DFT relaxation tells the two apart. There Eu is trivalent, with its 4f electrons held in the core, so their levels are left out of the gap. Our DFT code has no PAW file of Eu, Gd or Yb with 4f in the core, so VASP calculated these cells. The undoped ones are our DFT code's.", "check_against_measurements": "This method missed its check: for six elements, differences between mean shifts were 0.32 V off, where 0.25 was allowed and predicting no change gives 0.44. That supports a large change's direction, and not its size. The other quantities are unchecked. No measured shift was compared for Eu. Measured with Y alone, in other stacks: −0.14 V for 0.1 nm of its oxide, and −0.22 V for 0.7 nm (Zheng et al., IEEE Transactions on Electron Devices, 2022).", "limits": "There is no silicon channel, gate metal or fixed charge, and the layer was put at the interface by hand. The potentials have no explicit long-range electrostatics. PET-MAD's energies favour large dipoles more than r²SCAN's do, so it probably exaggerates differences between layers. The slab's free faces can set its gap. The melt's height is fixed by an assumed volume for each oxide, which the added thickness mostly repeats.", "note": "This is one small glass. Its step scatters from glass to glass by 0.6 to 1.2 V, depending on the layer, so only the mean of many is a prediction. A state's shares are of its weight inside VASP's PAW spheres, and another division would give other shares.", "zero_of_the_shifts": "The blank only adds HfO₂ to HfO₂, which should shift nothing, yet its vacuum step lies 0.26 ± 0.05 V from that of the stack with no layer, for an unknown cause. So the zero of these shifts is unsure by about that much, and those from the blank were mostly more negative than the measured ones.", "threshold_shift_of_all_cells_V": {"mean": -0.601, "standard_error": 0.073, "cells": 128, "mean_from_the_stack_with_no_layer": -0.336}, "r2SCAN": {"vacuum_step_hafnia_less_silica_eV": -2.053, "slab_gap_eV": 3.599, "highest_filled_state_shares": {"Si": 0.01, "O": 0.95, "Hf": 0.0, "Eu": 0.03, "Y": 0.01}, "lowest_empty_state_shares": {"Si": 0.0, "O": 0.15, "Hf": 0.85, "Eu": 0.0, "Y": 0.0}, "threshold_shift_V": 1.432, "largest_force_left_eV_per_angstrom": 0.284, "dopants": {"Eu": {"effective_coordination_number": 4.86, "oxygen_bond_angstrom": 2.269, "share_of_its_oxygens_on_Si": 0.7, "share_of_its_oxygens_on_Hf": 0.2}, "Y": {"effective_coordination_number": 5.39, "oxygen_bond_angstrom": 2.282, "share_of_its_oxygens_on_Si": 0.54, "share_of_its_oxygens_on_Hf": 0.5}}, "Si_O_Si_bridges": 39, "oxygens_on_one_Si": 18, "O_O_bonds": 0}, "structure_from_the_learned_potentials": {"cell_angstrom": [10.5, 10.5, 30.0], "elements": "Si O O Si Si O O O O Si O O O Si O Si O Si O O O O Si O Si Si Si Si O O Si O O O Si Si Si Si O O O O Si O O O Si O O O O O O O O Si O O O O O O O O O Si O Si O Si O Si O O O Hf O O Hf O Hf Hf Hf O O Hf Hf O Hf O O O Hf O Hf O O O O O Hf Hf O O Hf O Hf O O O O O O Hf Hf O O Hf O O O O O Hf O Hf O O O Hf O Hf O O O Hf Hf O O Hf O O O O O Eu Y O O Y Y O O Y Eu O O O O Y O O Y O", "tags": "01111010111010101101110001110011001101001000010100111111110111100010000121221121212121122221121111212221221111211112212212112222221221121211212111111111111111111111", "positions_angstrom": [[6.169, 8.598, 8.792], [1.129, 9.516, 12.527], [9.974, 3.251, 9.827], [10.044, 9.334, 12.092], [9.103, 10.355, 16.055], [3.147, 6.063, 7.033], [2.962, 5.078, 11.284], [7.966, 6.501, 6.289], [5.348, 8.362, 10.136], [7.916, 7.325, 12.513], [8.047, 9.178, 15.732], [3.481, 0.656, 8.452], [3.953, 3.454, 18.872], [1.668, 5.991, 7.723], [0.072, 9.621, 16.056], [1.436, 3.488, 6.424], [2.54, 8.231, 14.326], [3.19, 2.47, 14.057], [7.749, 8.847, 8.983], [5.125, 3.794, 11.047], [5.11, 1.258, 10.5], [1.885, 7.278, 11.775], [9.06, 3.06, 6.769], [9.16, 4.525, 7.414], [2.323, 1.757, 8.64], [10.342, 3.722, 11.328], [6.08, 1.88, 15.022], [1.737, 6.034, 10.774], [2.502, 4.258, 5.41], [5.231, 5.897, 5.633], [8.791, 7.844, 9.744], [7.627, 6.085, 13.475], [0.892, 1.212, 9.162], [1.892, 6.64, 9.202], [5.197, 8.048, 11.681], [1.433, 4.397, 15.694], [6.396, 6.218, 6.776], [2.366, 8.452, 12.75], [6.425, 4.864, 7.714], [9.197, 1.808, 7.803], [9.091, 1.225, 15.168], [5.918, 7.503, 7.632], [6.14, 3.351, 7.137], [2.119, 2.193, 7.088], [5.834, 2.175, 8.206], [2.998, 2.705, 9.805], [3.899, 4.96, 6.06], [3.92, 8.854, 12.277], [10.445, 3.09, 5.829], [4.702, 3.563, 6.388], [5.119, 6.458, 11.688], [3.6, 2.284, 12.483], [0.323, 5.296, 11.081], [9.031, 3.264, 12.272], [6.443, 1.009, 13.673], [4.111, 2.505, 10.978], [4.489, 9.155, 16.144], [8.752, 0.95, 10.136], [7.493, 2.953, 6.254], [4.793, 4.697, 13.457], [9.224, 8.184, 12.961], [9.901, 8.761, 10.538], [2.134, 1.27, 14.396], [9.209, 6.753, 8.62], [0.376, 6.528, 6.802], [5.028, 0.92, 8.871], [9.414, 0.257, 12.547], [9.854, 1.72, 9.285], [5.696, 10.062, 8.371], [9.309, 6.097, 7.172], [1.32, 4.409, 7.783], [4.463, 5.024, 11.903], [7.297, 10.116, 22.772], [6.203, 0.841, 16.26], [2.043, 2.38, 24.537], [5.547, 3.752, 23.062], [8.828, 5.321, 17.122], [0.079, 8.578, 18.859], [3.799, 6.336, 24.165], [2.884, 0.638, 20.289], [2.047, 3.75, 23.064], [6.196, 5.314, 14.692], [9.046, 9.002, 23.065], [6.844, 6.018, 19.307], [5.55, 5.19, 24.588], [7.176, 2.41, 20.43], [0.347, 7.276, 20.457], [7.296, 7.59, 22.581], [0.299, 6.337, 24.165], [0.294, 7.589, 22.58], [9.047, 7.632, 24.538], [5.534, 8.273, 21.008], [2.063, 9.834, 18.988], [5.549, 10.44, 24.588], [2.228, 4.761, 19.099], [0.457, 0.604, 19.372], [7.345, 9.054, 18.953], [8.96, 3.617, 20.916], [2.044, 7.63, 24.54], [2.999, 0.412, 17.602], [2.046, 9.001, 23.066], [7.299, 6.337, 24.164], [3.792, 7.589, 22.581], [3.896, 8.832, 19.043], [0.297, 1.088, 24.162], [0.297, 10.115, 22.774], [0.052, 2.282, 20.348], [1.988, 8.675, 20.855], [8.825, 0.579, 17.525], [9.042, 6.363, 20.529], [0.293, 2.339, 22.578], [6.578, 8.426, 12.54], [1.338, 6.02, 15.565], [8.92, 4.968, 19.046], [7.353, 7.657, 20.409], [9.047, 10.44, 24.588], [3.79, 2.339, 22.579], [5.521, 4.734, 18.459], [0.299, 4.866, 22.775], [2.048, 10.439, 24.589], [1.923, 3.342, 20.638], [5.544, 2.382, 24.534], [7.28, 3.469, 18.646], [3.71, 7.493, 20.453], [2.05, 5.189, 24.59], [3.797, 1.088, 24.163], [9.044, 2.382, 24.534], [3.797, 4.865, 22.775], [5.545, 7.631, 24.536], [9.047, 3.753, 23.062], [3.947, 6.01, 18.981], [7.298, 1.088, 24.161], [3.796, 10.115, 22.775], [8.73, 1.103, 20.446], [0.405, 5.907, 18.803], [5.546, 9.003, 23.064], [3.938, 2.198, 20.444], [7.292, 2.341, 22.578], [5.585, 3.594, 20.975], [9.126, 10.039, 19.251], [9.048, 5.19, 24.588], [9.075, 8.825, 20.975], [7.298, 4.868, 22.772], [2.072, 6.152, 20.672], [6.956, 3.277, 15.22], [7.727, 1.566, 11.846], [0.111, 7.319, 16.845], [10.117, 3.27, 18.67], [5.3, 5.242, 16.588], [0.102, 1.932, 13.691], [3.602, 7.065, 16.028], [2.061, 8.208, 17.19], [4.502, 2.289, 14.969], [8.827, 2.938, 16.663], [2.316, 10.006, 15.767], [8.032, 6.994, 10.927], [5.467, 7.14, 14.782], [2.451, 3.846, 14.516], [1.011, 2.917, 12.05], [6.165, 9.32, 14.765], [5.663, 1.214, 19.789], [0.082, 3.509, 15.448], [5.198, 10.285, 17.985], [2.062, 4.248, 17.183]]}, "structure_after_r2SCAN": {"cell_angstrom": [10.5, 10.5, 30.0], "elements": "Si O O Si Si O O O O Si O O O Si O Si O Si O O O O Si O Si Si Si Si O O Si O O O Si Si Si Si O O O O Si O O O Si O O O O O O O O Si O O O O O O O O O Si O Si O Si O Si O O O Hf O O Hf O Hf Hf Hf O O Hf Hf O Hf O O O Hf O Hf O O O O O Hf Hf O O Hf O Hf O O O O O O Hf Hf O O Hf O O O O O Hf O Hf O O O Hf O Hf O O O Hf Hf O O Hf O O O O O Eu Y O O Y Y O O Y Eu O O O O Y O O Y O", "tags": "01111010111010101101110001110011001101001000010100111111110111100010000121221121212121122221121111212221221111211112212212112222221221121211212111111111111111111111", "positions_angstrom": [[6.169, 8.598, 8.792], [1.142, 9.48, 12.584], [9.96, 3.272, 9.758], [10.057, 9.28, 12.083], [8.866, 10.522, 15.667], [3.147, 6.063, 7.033], [2.994, 5.1, 11.317], [7.966, 6.501, 6.289], [5.36, 8.424, 10.153], [7.896, 7.324, 12.551], [7.998, 9.154, 15.59], [3.481, 0.656, 8.452], [3.124, 3.624, 18.534], [1.668, 5.991, 7.723], [-0.11, 9.996, 15.525], [1.436, 3.488, 6.424], [2.488, 7.979, 14.234], [2.961, 2.695, 13.922], [7.749, 8.847, 8.983], [5.168, 3.839, 11.054], [5.091, 1.297, 10.498], [1.848, 7.308, 11.642], [9.06, 3.06, 6.769], [9.16, 4.525, 7.414], [2.323, 1.757, 8.64], [10.299, 3.733, 11.261], [5.718, 1.887, 14.897], [1.754, 5.996, 10.742], [2.502, 4.258, 5.41], [5.231, 5.897, 5.633], [8.786, 7.833, 9.75], [7.556, 6.142, 13.557], [0.892, 1.212, 9.162], [1.892, 6.64, 9.202], [5.208, 8.062, 11.684], [0.964, 4.67, 15.253], [6.396, 6.218, 6.776], [2.363, 8.359, 12.691], [6.425, 4.864, 7.714], [9.197, 1.808, 7.803], [8.589, 1.323, 14.731], [5.918, 7.503, 7.632], [6.14, 3.351, 7.137], [2.119, 2.193, 7.088], [5.834, 2.175, 8.206], [3.019, 2.762, 9.741], [3.899, 4.96, 6.06], [3.915, 8.843, 12.303], [10.445, 3.09, 5.829], [4.702, 3.563, 6.388], [5.145, 6.481, 11.648], [3.534, 2.439, 12.417], [0.332, 5.283, 11.045], [8.973, 3.293, 12.19], [6.034, 0.945, 13.59], [4.114, 2.588, 10.935], [4.199, 9.226, 16.03], [8.732, 0.984, 10.146], [7.493, 2.953, 6.254], [4.821, 4.799, 13.514], [9.246, 8.142, 12.976], [9.926, 8.725, 10.532], [1.948, 1.457, 14.207], [9.209, 6.753, 8.62], [0.376, 6.528, 6.802], [5.028, 0.92, 8.871], [9.38, 0.183, 12.478], [9.854, 1.72, 9.285], [5.696, 10.062, 8.371], [9.309, 6.097, 7.172], [1.32, 4.409, 7.783], [4.504, 5.054, 11.961], [6.578, 10.284, 22.383], [5.896, 0.871, 16.166], [1.324, 2.548, 24.148], [4.828, 3.92, 22.673], [7.861, 5.272, 16.63], [-0.544, 8.812, 18.419], [3.08, 6.504, 23.776], [2.264, 0.77, 19.921], [1.328, 3.918, 22.676], [6.214, 5.399, 14.906], [8.327, 9.17, 22.676], [6.169, 6.223, 18.951], [4.831, 5.358, 24.199], [6.498, 2.568, 20.097], [-0.381, 7.49, 20.008], [6.576, 7.758, 22.192], [-0.42, 6.505, 23.776], [-0.425, 7.757, 22.191], [8.328, 7.8, 24.149], [4.84, 8.451, 20.628], [1.423, 10.017, 18.583], [4.83, 10.608, 24.199], [1.492, 4.978, 18.701], [-0.162, 0.766, 19.182], [6.684, 9.301, 18.609], [8.268, 3.818, 20.539], [1.325, 7.798, 24.151], [2.464, 0.549, 17.271], [1.327, 9.169, 22.677], [6.58, 6.505, 23.775], [3.073, 7.757, 22.192], [3.221, 8.988, 18.719], [-0.422, 1.256, 23.774], [-0.422, 10.283, 22.385], [-0.627, 2.49, 20.007], [1.274, 8.841, 20.473], [8.605, 0.752, 17.128], [8.335, 6.556, 20.104], [-0.426, 2.507, 22.189], [6.568, 8.448, 12.575], [0.336, 6.107, 14.891], [8.203, 5.157, 18.625], [6.662, 7.855, 20.031], [8.328, 10.608, 24.199], [3.071, 2.507, 22.19], [4.837, 4.805, 18.348], [-0.42, 5.034, 22.386], [1.329, 10.607, 24.2], [1.205, 3.533, 20.327], [4.825, 2.55, 24.145], [6.624, 3.633, 18.394], [2.996, 7.669, 20.096], [1.331, 5.357, 24.201], [3.078, 1.256, 23.774], [8.325, 2.55, 24.145], [3.078, 5.033, 22.386], [4.826, 7.799, 24.147], [8.328, 3.921, 22.673], [3.299, 6.185, 18.678], [6.579, 1.256, 23.772], [3.077, 10.283, 22.386], [8.039, 1.308, 19.99], [-0.385, 6.132, 18.34], [4.827, 9.171, 22.675], [3.192, 2.378, 20.091], [6.573, 2.509, 22.189], [4.867, 3.822, 20.566], [8.514, 10.22, 18.866], [8.329, 5.358, 24.199], [8.415, 9.0, 20.576], [6.579, 5.036, 22.383], [1.319, 6.34, 20.218], [6.634, 3.25, 15.027], [7.603, 1.562, 11.866], [-0.376, 7.623, 16.228], [9.583, 3.544, 18.331], [4.824, 5.22, 16.482], [-0.052, 1.892, 13.548], [3.43, 7.099, 16.075], [1.555, 8.301, 16.84], [4.18, 2.404, 14.946], [8.465, 2.999, 16.301], [2.144, 10.049, 15.346], [8.019, 7.01, 10.954], [5.418, 7.207, 14.977], [2.176, 4.088, 14.285], [0.942, 2.865, 11.959], [5.981, 9.327, 14.756], [4.958, 1.429, 19.521], [-0.16, 3.465, 15.277], [4.653, 10.44, 17.812], [1.662, 4.986, 16.72]]}, "run_times": ["melt and quench of 2 cells with the learned potential PET-MAD, 64 runs (164 atoms): 2,312 to 5,777 s each on 4 vCPUs (AMD EPYC, Intel Xeon).", "r²SCAN relaxation in VASP, 128 runs (164 atoms): 1,114 to 4,416 s each on 16 vCPUs (AMD EPYC, Intel Xeon).", "HSE06 single point in VASP, 4 runs (164 atoms): 1,417 to 2,151 s each on 16 vCPUs (AMD EPYC)."]}